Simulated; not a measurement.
{"formula": "Cu2InS3", "space_group": "Fdd2", "property": "relaxed structure and formation energy", "method": {"name": "r²SCAN", "program": "dft", "known_error": "On compounds other than oxides and halides in our tests, it missed measured formation enthalpies by 0.06 eV per atom and volumes by 1.6% on average. Its competing phases and elements may have used any of our builds. Put on one zero, their energies agreed within 0.13 meV per atom in nine of ten, but about one magnetic run in fifty ended in another state."}, "notes": ["A learned potential took the relaxation's first steps, and DFT finished it. No distortion of lower symmetry was looked for, except any that an order of spins or orbitals brings, so the crystal may be unstable against one.", "The hull is built from a list of measured and predicted phases of these elements, in the same method. Most of those were relaxed by a learned potential and then loosely by DFT, which in a few left the potential's cell as it was.", "In our tests the cohesive energies of 22 transition metals missed by 0.4 eV per atom on average, and a compound carries its elements' errors in proportion.", "The states at the Fermi level are averaged over about 0.1 eV.", "A label such as Cu1 counts that element's sites, in the structure's order.", "The formation energy is relative to fcc Cu, tetragonal In and orthorhombic S₈.", "Our list of phases has no other structure of this formula, so none was compared."], "structure": {"cell": {"a": 7.653, "b": 22.876, "c": 10.855}, "sites": [["Cu", "8a", 0, 0, 0], ["Cu", "8a", 0, 0, 0.496], ["Cu", "16b", 0.0043, 0.1642, 0.4921], ["In", "16b", 0.0094, 0.3282, 0.4941], ["S", "16b", 0, 0.2413, 0.3603], ["S", "16b", 0.0121, 0.0799, 0.8706], ["S", "16b", 0.0207, 0.4181, 0.8775]], "relaxed_in": "r²SCAN", "before_relaxation": {"source": "a calculated one from the Alexandria database", "space_group": "Fdd2", "cell": {"a": 7.708, "b": 23.055, "c": 10.978}, "sites": [["Cu", "8a", 0, 0, 0], ["Cu", "8a", 0, 0, 0.496], ["Cu", "16b", 0.0047, 0.1645, 0.4923], ["In", "16b", 0.0087, 0.3283, 0.4941], ["S", "16b", 0, 0.2413, 0.3601], ["S", "16b", 0.0136, 0.0796, 0.8705], ["S", "16b", 0.0201, 0.418, 0.8777]]}}, "values": {"formation_energy_eV_per_atom": -0.535, "energy_above_hull_meV_per_atom": 0, "cohesive_energy_eV_per_atom": 3.71, "band_gap_eV": 0.0, "states_at_fermi_level_per_eV_per_atom": 0.45, "unenhanced_sommerfeld_coefficient_mJ_per_K2_per_mol_of_atoms": 1.07, "density_g_per_cm3": 4.73, "volume_Å3_per_atom": 19.8, "magnetic_order": "none", "dimensions_of_bonding": 3, "is_polar": true, "nearest_neighbours_Å": {"Cu–S": 2.27, "In–S": 2.46}, "neighbours": {"Cu1, Cu2 and Cu3": "4 S at 2.27 to 2.32 Å [CuS₄ tetrahedron, angles 102 to 117°]", "In": "4 S at 2.46 to 2.50 Å [InS₄ tetrahedron, angles 103 to 113°]", "S1 and S3": "3 Cu at 2.27 to 2.29 Å and 1 In at 2.46 to 2.47 Å", "S2": "2 Cu at 2.31 and 2.32 Å and 2 In at 2.49 and 2.50 Å"}, "shortest_distances_of_other_pairs_Å": {"Cu–In": 3.69, "Cu–Cu": 3.76, "In–In": 3.95}, "lowest_mixture_of_other_formulas": [{"formula": "Cu5In2S7", "space_group": "C2", "share_of_atoms": 0.778, "formation_energy_eV_per_atom": -0.498, "structure_is_by_analogy": true}, {"formula": "CuInS2", "space_group": "I-42d", "share_of_atoms": 0.222, "formation_energy_eV_per_atom": -0.64, "structure_is_from": "the Materials Project"}], "energy_above_that_mixture_meV_per_atom": -5}, "notes_on_the_results": {"notes": ["Through its 4 S, Cu1 shares corners with 6 Cu (Cu–S–Cu 113 to 116°) and 6 In. Through its 4 S, Cu2 shares corners with 8 Cu (Cu–S–Cu 112 to 117°) and 4 In. Through its 4 S, Cu3 shares corners with 7 Cu (Cu–S–Cu 112 to 117°) and 5 In. Through its 4 S, In shares corners with 10 Cu and 2 In (In–S–In 105°).", "The relaxed crystal is itself among the listed phases, one from Alexandria.", "No lower state came from starting with parallel or opposed spins."]}, "run_times": {"relaxation_and_ground_state": ["The learned potential PET-MAD, first guess at the structure, which DFT may not use (24 atoms): 12 s on 4 vCPUs (Intel Xeon).", "r²SCAN single point, 8 runs (24 atoms, spin-polarised): from 57 s to 5.0 min (both of those: 96 k-points, light settings) on 4 vCPUs, summing to 17 min.", "r²SCAN single point, 6 runs: from 9 s (24 atoms, 96 k-points, light settings) to 61 s (48 atoms, 48 k-points, spin-polarised, light settings) on 16 vCPUs, summing to 3.0 min.", "r²SCAN single point (24 atoms, 96 k-points, spin-polarised, light settings): 4 s on one H100 GPU.", "r²SCAN relaxation (24 atoms, 96 k-points, 4 steps): 34 s on 16 vCPUs (AMD EPYC).", "r²SCAN single point with band energies (24 atoms, 96 k-points, bands at 108 k-points): 57 s on 16 vCPUs (AMD EPYC).", "Together these used 2.4 vCPU-hours and 4 s of an H100."]}}